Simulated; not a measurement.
{"formula": "Sb2SeS2", "space_group": "R-3m", "property": "spin–orbit splittings at the band edges", "method": {"name": "r²SCAN with spin–orbit coupling", "program": "dft", "known_error": "In our tests on 11 semiconductors with no atom heavier than tellurium, r²SCAN's split-off energies were typically 5% under the measured ones (in Carrier and Wei, arXiv:cond-mat/0403409), while its gaps are usually too narrow, and its spin splittings have had only one test against measurement (Sakano et al., arXiv:1205.3005)."}, "notes": ["The bands, and so the gap, were made self-consistent with spin–orbit coupling, with no atom moved.", "The crystal has an inversion, which with time reversal keeps every level twofold, so no band's spins are split.", "The remaining notes are on the crystal's structure and ground state.", "Without spin–orbit coupling, a narrow gap in r²SCAN+rVV10 of a compound of Sb, Te, Hg or Tl can be too wide as well as too narrow.", "With spin–orbit coupling a gap in r²SCAN+rVV10 is usually too narrow, so it needn't be nearer the real one than the gap without."], "values": {"r²SCAN_gap_without_the_coupling_eV": 0.67, "r²SCAN_gap_with_the_coupling_eV": 0.55, "valence_top_at": "Γ", "conduction_bottom_at": "Γ", "valence_spin_splitting_meV": 0, "valence_spin_splitting_coefficient_α_eV_Å": 0, "conduction_spin_splitting_meV": 0, "conduction_spin_splitting_coefficient_α_eV_Å": 0}, "measured": ["Measured on Sb2S2Se (alloy, Pnma): band gap 1.42 eV (film, optical transmission)."], "structure": {"cell": {"a": 3.938, "c": 28.29}, "sites": [["Sb", "6c", 0, 0, 0.4013], ["Se", "3a", 0, 0, 0], ["S", "6c", 0, 0, 0.2158]], "relaxed_in": "r²SCAN+rVV10", "starting_structure": "a calculated one from the Open Quantum Materials Database"}, "ground_state": {"method": "r²SCAN+rVV10", "program": "dft", "energy_above_hull_meV_per_atom": 76, "magnetic_order": "none"}, "notes_on_the_results": {"notes": ["Without the coupling, the conduction edge at Γ has three levels within 858 meV. With it, the second pair of levels there lies 841 meV higher than the first, and the third 1.18 eV higher. The closest fit to one threefold level has a split-off energy of 627 meV. That doesn't count as a value, since levels so far apart may be unrelated, and fit by chance.", "Without the coupling, the valence edge isn't a threefold level that lies clear of the other bands, so it gets no split-off energy."]}, "run_times": {"this_property": ["r²SCAN single point, 2 runs (5 atoms): 3 s (100 k-points) and 4 s (392 k-points) on 4 vCPUs (AMD EPYC).", "r²SCAN single point with band energies, 3 runs (5 atoms, 242 k-points): from 5 s (bands at 33 k-points) to 9 s (bands at 104 k-points) on 4 vCPUs (AMD EPYC), summing to 19 s.", "r²SCAN+SOC single point with band energies (5 atoms, 121 k-points, with a search for the band edges): 15 s on 16 vCPUs (AMD EPYC).", "Together these used 5.7 vCPU-minutes."]}}